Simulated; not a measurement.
{"formula": "Li2YInS4", "space_group": "P2/m", "property": "relaxed structure and formation energy", "method": {"name": "r²SCAN", "program": "dft", "known_error": "On compounds other than oxides and halides in our tests, it missed measured formation enthalpies by 0.06 eV per atom and volumes by 1.6% on average. Its competing phases and elements may have used any of our builds. Put on one zero, their energies agreed within 0.13 meV per atom in nine of ten, but about one magnetic run in fifty ended in another state."}, "notes": ["A learned potential took the relaxation's first steps, and DFT finished it. No distortion of lower symmetry was looked for, except any that an order of spins or orbitals brings, so the crystal may be unstable against one.", "The hull is built from a list of measured and predicted phases of these elements, in the same method. Most of those were relaxed by a learned potential and then loosely by DFT, which in a few left the potential's cell as it was.", "In our tests the cohesive energies of 22 transition metals missed by 0.4 eV per atom on average, and a compound carries its elements' errors in proportion.", "A label such as Li1 counts that element's sites, in the structure's order.", "The formation energy is relative to bcc Li, hcp Y (ferromagnetic in r²SCAN, unlike the real metal; the moments lower that metal by about 40 meV per Y atom), tetragonal In and orthorhombic S₈.", "Our list of phases has no other structure of this formula, so none was compared.", "The gap in r²SCAN is typically 20 to 30% too narrow, by our tests."], "structure": {"cell": {"a": 6.586, "b": 3.831, "c": 6.604, "beta": 109.58}, "sites": [["Li", "1a", 0, 0, 0], ["Li", "1f", 0, 0.5, 0.5], ["Y", "1e", 0.5, 0.5, 0], ["In", "1g", 0.5, 0, 0.5], ["S", "2m", 0.248, 0, 0.7462], ["S", "2n", 0.2558, 0.5, 0.2636]], "relaxed_in": "r²SCAN", "before_relaxation": {"source": "a calculated one from the Alexandria database", "space_group": "P2/m", "cell": {"a": 6.597, "b": 3.849, "c": 6.628, "beta": 109.62}, "sites": [["Li", "1a", 0, 0, 0], ["Li", "1f", 0, 0.5, 0.5], ["Y", "1e", 0.5, 0.5, 0], ["In", "1g", 0.5, 0, 0.5], ["S", "2m", 0.2462, 0, 0.7476], ["S", "2n", 0.2538, 0.5, 0.2628]]}}, "values": {"formation_energy_eV_per_atom": -1.586, "energy_above_hull_meV_per_atom": 43, "cohesive_energy_eV_per_atom": 4.27, "band_gap_eV": 1.77, "gap_is_direct": false, "least_direct_gap_eV": 2.06, "density_g_per_cm3": 3.66, "volume_Å3_per_atom": 19.62, "magnetic_order": "none", "dimensions_of_bonding": 3, "is_polar": false, "nearest_neighbours_Å": {"In–S": 2.65, "Li–S": 2.65, "Y–S": 2.71}, "neighbours": {"Li1": "6 S (2 at 2.70 and 4 at 2.75 Å) [LiS₆ octahedron]", "Li2": "6 S (2 at 2.65 and 4 at 2.68 Å) [LiS₆ octahedron]", "Y": "6 S (4 at 2.71 and 2 at 2.74 Å) [YS₆ octahedron]", "In": "6 S (4 at 2.65 and 2 at 2.68 Å) [InS₆ octahedron]", "S1": "3 Li (2 at 2.68 and 1 at 2.70 Å), 1 In at 2.68 Å and 2 Y at 2.71 Å", "S2": "2 In at 2.65 Å, 3 Li (1 at 2.65 and 2 at 2.75 Å) and 1 Y at 2.74 Å"}, "shortest_distances_of_other_pairs_Å": {"Li–Y": 3.8, "Li–In": 3.8, "Li–Li": 3.82, "Y–In": 3.82, "Y–Y": 3.83, "In–In": 3.83}, "lowest_mixture_of_other_formulas": [{"formula": "LiInS2", "space_group": "Pna2_1", "share_of_atoms": 0.5, "formation_energy_eV_per_atom": -1.134, "structure_is_from": "the Materials Project"}, {"formula": "LiYS2", "space_group": "R-3m", "share_of_atoms": 0.5, "formation_energy_eV_per_atom": -2.123, "structure_is_from": "the Materials Project"}], "energy_above_that_mixture_meV_per_atom": 43}, "notes_on_the_results": {"notes": ["Through its 6 S, Li1 shares edges with 6 Li, 4 Y and 2 In, and corners with 6 In. Through its 6 S, Li2 shares edges with 6 Li, 2 Y and 4 In, and corners with 6 Y. Through its 6 S, Y shares edges with 6 Li, 2 Y and 4 In, and corners with 6 Li. Through its 6 S, In shares edges with 6 Li, 4 Y and 2 In, and corners with 6 Li.", "No moments survive from a start with parallel spins.", "The band gap is indirect, from a point near k = (0, 0.1, 0) to the zone-boundary point k = (0.5, 0.5, −0.5). The least direct gap lies at the zone-boundary point k = (0.5, 0.5, −0.5). Here k is in the reciprocal axes of the conventional cell."]}, "run_times": {"relaxation_and_ground_state": ["The learned potential PET-MAD, first guess at the structure, which DFT may not use (8 atoms): 13 s on 4 vCPUs (AMD EPYC).", "r²SCAN single point, 2 runs (8 atoms): 9 s (54 k-points, spin-polarised) and 15 s (250 k-points) on 4 vCPUs (Intel Xeon).", "r²SCAN relaxation (8 atoms, 54 k-points, 4 steps): 16 s on 4 vCPUs (Intel Xeon).", "r²SCAN single point with band energies, 2 runs (8 atoms, 54 k-points): 12 s (bands at 54 k-points) and 20 s (bands at 136 k-points) on 4 vCPUs (Intel Xeon).", "Together these used 5.7 vCPU-minutes."]}}